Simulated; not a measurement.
{"formula": "C16H20INO2", "space_group": "P-1", "property": "refractive index and optical absorption", "method": {"name": "r²SCAN+rVV10 by independent particles, moved to HSE06's gap, without excitons, local fields, phonons or spin–orbit coupling", "program": "dft", "known_error": "In our tests on three crystals of molecules or rare-gas atoms the refractive index was 6 to 9% too high, partly because their relaxed cells are denser than the measured ones."}, "notes": ["Local fields, which are strong in a molecule or a molecular ion, would lower the index most along its bonds, and can halve the birefringence, though they hardly changed a carbonate's. If p, d or f levels of I form a band edge, spin–orbit coupling mixes them, which can brighten a weak or forbidden transition, though not one that parity forbids, and can shrink the spread between polarisations.", "The onsets rest on HSE06's gap, which is too narrow in such crystals, and leave out excitons, which lower a real edge and so take back much of that error, or reverse it. In our two tests, that gap lay 0.3 and 0.4 eV above the measured edge of absorption."], "caution": "The crystal's structure or ground state is in some doubt; see the notes after the results.", "structure": {"cell": {"a": 6.835, "b": 10.121, "c": 11.391, "alpha": 101.73, "beta": 95.88, "gamma": 93.2}, "sites": [["C", "2i", 0.0858, 0.3326, 0.4487], ["C", "2i", 0.1413, 0.3236, 0.5779], ["C", "2i", 0.1607, 0.1519, 0.693], ["C", "2i", 0.1977, 0.2474, 0.8019], ["C", "2i", 0.1527, 0.0132, 0.6936], ["C", "2i", 0.2272, 0.2024, 0.9091], ["C", "2i", 0.1829, 0.9702, 0.8006], ["C", "2i", 0.2228, 0.0641, 0.9113], ["C", "2i", 0.2577, 0.0259, 0.0261], ["C", "2i", 0.2625, 0.8982, 0.0453], ["C", "2i", 0.294, 0.869, 0.1637], ["C", "2i", 0.3097, 0.9684, 0.2706], ["C", "2i", 0.2906, 0.6272, 0.0682], ["C", "2i", 0.3304, 0.935, 0.382], ["C", "2i", 0.329, 0.7039, 0.2849], ["C", "2i", 0.342, 0.7998, 0.3901], ["H", "2i", 0.0426, 0.3774, 0.6377], ["H", "2i", 0.0712, 0.6945, 0.5802], ["H", "2i", 0.091, 0.6103, 0.7846], ["H", "2i", 0.1199, 0.4363, 0.4392], ["H", "2i", 0.1348, 0.3772, 0.215], ["H", "2i", 0.2027, 0.355, 0.8037], ["H", "2i", 0.1181, 0.9415, 0.6082], ["H", "2i", 0.1428, 0.6169, 0.0194], ["H", "2i", 0.1726, 0.2674, 0.3893], ["H", "2i", 0.2543, 0.2755, 0.9943], ["H", "2i", 0.1775, 0.8625, 0.7983], ["H", "2i", 0.2852, 0.1113, 0.1025], ["H", "2i", 0.2921, 0.3667, 0.6107], ["H", "2i", 0.2399, 0.8134, 0.9688], ["H", "2i", 0.3039, 0.0733, 0.2643], ["H", "2i", 0.334, 0.014, 0.4623], ["H", "2i", 0.3213, 0.5344, 0.0981], ["H", "2i", 0.3394, 0.5971, 0.2833], ["H", "2i", 0.361, 0.7685, 0.4759], ["H", "2i", 0.3974, 0.6494, 0.0086], ["O", "2i", 0.0222, 0.4124, 0.1761], ["O", "2i", 0.1276, 0.1826, 0.5833], ["N", "2i", 0.3051, 0.7373, 0.1755], ["I", "2i", 0.4665, 0.6511, 0.7371]], "relaxed_in": "r²SCAN+rVV10", "starting_structure": "a measured one from the Crystallography Open Database"}, "values": {"refractive_index_at_long_wavelengths": 1.94, "electronic_permittivity": 3.75, "refractive_index_at_589_nm": 2.18, "refractive_index_at_589_nm_by_polarisation": {"at 5° from a": 1.67, "at 41° from b": 1.89, "at 30° from c": 2.82}, "birefringence_at_long_wavelengths": 0.678, "birefringence_at_589_nm": 1.147, "abbe_number": null, "onset_of_direct_absorption_at_1_per_μm_eV": 2.67, "onset_above_band_gap_eV": 0.24, "onset_of_direct_absorption_at_10_per_μm_eV": 2.7, "direct_absorption_at_589_nm_per_μm": 0, "efficiency_of_an_ideal_solar_cell_0.5_μm_thick_by_direct_absorption_percent": 10.9}, "ground_state": {"method": "r²SCAN+rVV10", "program": "dft", "energy_above_hull_meV_per_atom": 164, "magnetic_order": "none"}, "notes_on_the_results": {"notes": ["Every transition is moved up by 0.57 eV, which makes the least direct gap 2.42 eV, as in HSE06. That is also its band gap.", "The transition across r²SCAN+rVV10's least direct gap, at Γ, is forbidden or nearly so: its Kane energy 2|p|²/m is under 0.01 eV. The first transition at that point whose mean Kane energy is 1 eV or more lies 0.34 eV higher.", "Some polarisation reaches 1 per μm at 2.45 eV, and at 2.87 eV all of them do, a spread of 0.43 eV. The first polarisation lies at 4° from a and the last at 31° from a, 31° apart. In between, the strongest absorption falls back to 1.3 per μm, at 2.66 eV.", "Up to 9 eV, the mean ε₂, smoothed by 0.1 eV, has 6 peaks, of which the lowest in energy and the most prominent are 6.6 at 2.8 eV, 5.9 at 3.1 eV, 3.7 at 6.3 eV and 2.6 at 7.7 eV.", "The mean index rises by 0.5222 from 656 to 486 nm, for an Abbe number of 2.3, which doesn't count, since the crystal absorbs at or near those wavelengths.", "Sunlight (AM1.5G) offers 7.2 mA/cm² above the band gap of 2.42 eV, of which a film 500 nm thick on a mirror, with no reflection at its front, absorbs 5.6. With only the radiative loss of a perfect absorber with that gap, a film's efficiency would be 10.9%.", "The remaining notes are on the crystal's structure and ground state.", "In our tests on crystals of molecules, so narrow a gap in r²SCAN+rVV10 was typically 25 to 40% narrower than HSE06's, which may itself be too narrow."]}, "run_times": {"this_property": ["HSE06 single point with band energies (80 atoms, 12 k-points, bands at 4 k-points): 57 s on 32 vCPUs (Intel Xeon).", "r²SCAN+rVV10 single point with independent-particle optics (80 atoms, 24 k-points, 306 bands, k·p interpolation between the k-points): 43 s on 16 vCPUs (AMD EPYC).", "r²SCAN+rVV10 single point with independent-particle optics (80 atoms, 24 k-points, 1 k-point for the optics, 103 empty bands): 27 s on 16 vCPUs (AMD EPYC).", "Together these used 49 vCPU-minutes."]}}